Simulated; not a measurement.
{"formula": "CaPd5", "space_group": "P6/mmm", "property": "surface energy and work function", "of": {"face": "(1 0 -1 1)", "termination": "half a plane of Pd, with Pd at 0.53 Å and CaPd2 at 1.59 Å beneath it as cut"}, "method": {"name": "r²SCAN on a slab", "program": "dft", "known_error": "In our r²SCAN tests, work functions were 0.2 eV too low on average and up to 0.7 (37 faces of 16 crystals), and five elements' mean surface energies within 21% of measurement; compounds' are untested."}, "notes": ["The surface stress is rough: in our test on one face of a metal, it went from 0.8 to 1.9 N/m with the mesh and the thickness.", "The cut leaves half of one plane on each side, and a face that ends in a whole plane can have very different values.", "The cut breaks 29.6 Pd–Pd (2.65 to 3.06 Å) and 23.7 Ca–Pd (3.06 to 3.45 Å) bonds per nm², for the two new faces together.", "The slab is bare and stoichiometric. A learned potential (PET-OMat) chose its cut and starting positions, from which r²SCAN relaxed it. A reconstruction may have been missed, and no other thickness was tried."], "caution": "The crystal's structure or ground state is in some doubt; see the notes after the results.", "structure": {"cell": {"a": 5.298, "c": 4.417}, "sites": [["Ca", "1a", 0, 0, 0], ["Pd", "2c", "1/3", "2/3", 0], ["Pd", "3g", 0.5, 0, 0.5]], "relaxed_in": "r²SCAN", "starting_structure": "a calculated one from the Materials Project", "slab": {"atoms": 60, "thickness_A": 15.9, "surface_cell": {"a": 5.3, "b": 12.74, "gamma": 90.0}}}, "values": {"surface_energy_J_per_m2": 1.49, "work_function_eV": 4.41, "tensile_surface_stress_averaged_over_directions_N_per_m": 1.2, "outer_atoms_move_out_from_slab_middle_A": {"Pd": -0.03}}, "ground_state": {"method": "r²SCAN", "program": "dft", "energy_above_hull_meV_per_atom": 8, "magnetic_order": "none"}, "notes_on_the_results": {"notes": ["Another cut of this face gives 1.48 J/m², as the mean of its two sides.", "The remaining notes are on the crystal's structure and ground state.", "Learned potentials relaxed some other structures of this formula and put them higher, and DFT didn't calculate them, so one may still be lower."]}, "run_times": {"this_property": ["The learned potential PET-OMat, first guess at the structure, which DFT may not use (6 atoms): 9 s on 4 vCPUs (AMD EPYC).", "The learned potential PET-OMat, screening and relaxations of candidate slabs, 3 runs (at most 112 atoms): from 44 s (1 face) to 5.9 min (12 faces) on 16 vCPUs, summing to 7.9 min.", "r²SCAN relaxation in a fixed cell (18 atoms, 63 k-points, cell with vacuum, 4 steps): 48 s on 4 vCPUs (AMD EPYC 9R45).", "r²SCAN relaxation in a fixed cell, 4 runs (cell with vacuum): from 21 s (24 atoms, 49 k-points, 5 steps) to 3.1 min (60 atoms, 21 k-points, 5 steps) on 16 vCPUs (AMD EPYC), summing to 6.3 min.", "r²SCAN single point, 4 runs: from 14 s (6 atoms, 1,815 k-points) to 2.5 min (18 atoms, 143 k-points, cell with vacuum) on 4 vCPUs, summing to 4.5 min.", "r²SCAN single point, 5 runs: from 23 s (24 atoms, 121 k-points, cell with vacuum) to 3.7 min (60 atoms, 55 k-points, cell with vacuum) on 16 vCPUs (AMD EPYC), summing to 9.3 min.", "Together these used 6.6 vCPU-hours.", "These runs were for 5 cuts of its faces together."]}}